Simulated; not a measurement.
{"formula": "CaMg2Ga6", "space_group": "Immm", "property": "orbital make-up of the electronic states", "method": {"name": "r²SCAN, with Löwdin's projections of the states", "program": "our DFT code", "known_error": "In our tests on 61 crystals, our DFT code and VASP agreed within 0.05 eV on a centre and 1 point on a share nine times in ten, but another choice of orbitals often changes a share by 10 to 60% of itself, and typically moves a centre by 0.1 eV, or by 0.3 for an early metal's d and 0.7 for a metal's p."}, "notes": ["Our DFT code projects the states on free atoms' orbitals, made orthogonal by Löwdin's method, and our own script averages over energy, so counts and shares are approximate.", "A shell's centre is the mean energy of the middle 80% of its filled states, over all its element's atoms, and its marks are the means around their 10% and 90% points. Its count includes its share of the bonds, so a formally empty shell has one too.", "Energies are from the Fermi level, and states are counted down to −17 eV. A shell may have gaps between its marks, so its centre is a mean and needn't be a level. Weight in a distant band can pull a mark far out, and the centre too.", "Densities of states are of both spins, and are converged to about 5%, except beside narrow peaks and in dips. Those at the Fermi level are averaged over about 0.1 eV, so beside a steep edge they take in its tail.", "The rest of the states lies in shells that aren't named, such as most elements' outer s, or in no orbital, as between the atoms. Most metals' empty p shells aren't projected on, so their neighbours' counts and shares take in part of that weight.", "The empty d shell of Ca is projected on for the shares, and not for the counts.", "The d shell of Ca is wide enough to take in part of the neighbours' states, so its weight at the Fermi level can be too high."], "structure": {"cell": {"a": 4.117, "b": 7.174, "c": 12.222}, "sites": [["Ca", "2a", 0, 0, 0], ["Mg", "4j", 0.5, 0, 0.3797], ["Ga", "4h", 0, 0.1756, 0.5], ["Ga", "8l", 0, 0.3111, 0.3096]], "relaxed_in": "r²SCAN", "starting_structure": "a calculated one from the Alexandria database"}, "values": {"filled_shells": {"Ga 4s": {"electrons_per_atom": 1.2, "centre_eV": -6.74, "lower_mark_eV": -9.5, "upper_mark_eV": -2.6}, "Ga 4p": {"electrons_per_atom": 2.6, "centre_eV": -3.05, "lower_mark_eV": -7.5, "upper_mark_eV": -0.6}}, "states_at_the_fermi_level_per_eV_per_atom": 0.26, "mean_states_per_eV_per_atom_in_ranges_from_the_fermi_level": {"−1.5 to 0 eV": 0.37, "−0.3 to 0 eV": 0.28, "0 to 0.3 eV": 0.24, "0 to 1.5 eV": 0.26}, "shares_at_the_fermi_level_percent": {"Ga 4p": 79, "Ca 3d": 8, "Ga 4s": 7, "the rest": 6}, "states_at_the_fermi_level_per_eV_per_atom_of_its_element": {"Ca 3d": 0.19, "Ga 4s": 0.025, "Ga 4p": 0.3}}, "ground_state": {"method": "r²SCAN", "program": "our DFT code", "energy_above_hull_meV_per_atom": 28, "magnetic_order": "none"}, "notes_on_the_results": {"notes": ["Within 1.5 eV of the Fermi level the density of states, per eV and atom and averaged over about 0.1 eV, is highest (0.47) at −0.85 eV. Within 1.5 eV of the Fermi level it is lowest (0.18) at +0.65 eV."]}, "run_times": {"this_property": ["Our DFT code, r²SCAN single point with density of states, 2 runs (9 atoms, 9×9×9 k-mesh, 17×17×17 k-mesh for the density of states): 41 to 44 s each on 16 vCPUs (AMD EPYC).", "Of these, the runs added for the analysis of the shells (methods run: r²SCAN) used 11 vCPU-minutes.", "Of these, the runs added for the analysis of the Fermi level (methods run: r²SCAN) used 12 vCPU-minutes.", "A calculation may also rest on runs that weren't added for it."]}}